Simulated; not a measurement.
{"formula": "Sr2YAsO6", "space_group": "Fm-3m", "property": "large polarons", "method": {"name": "r²SCAN, by Fröhlich's model and Feynman's solution of it, from the band masses, the Born charges and the vibrations at Γ", "program": "dft", "known_error": "In our tests on six simple semiconductors and halides, the electrons' coupling lay within 20% of the value that follows from measurements in five (listed by Devreese, arXiv:cond-mat/0004497) and was half of it in CuCl (whose measured phonon we took from memory), and holes, edges of d or f bands and compounds of Pb, Bi or Po weren't tested."}, "notes": ["Spin–orbit coupling is left out. Where an edge is made of the levels of As, other than s levels, it can change that carrier's mass severalfold, and the other values change with the mass.", "Masses are in electron masses, at the polar phonons' energy from each band edge, and α is the Fröhlich coupling. The model leaves out short-range forces, which can trap a carrier whatever its α.", "The remaining notes are on the crystal's structure and ground state.", "The gap in r²SCAN is typically 20 to 30% too narrow, by our tests."], "caution": "Some of these results are doubtful; see the notes after them.", "values": {"electron_frohlich_coupling": null, "electron_polaron_binding_meV": null, "electron_polaron_mass_m_e": null, "hole_frohlich_coupling": null, "hole_polaron_binding_meV": null, "hole_polaron_mass_m_e": null, "mean_longitudinal_polar_phonon_meV": null}, "structure": {"cell": {"a": 8.038}, "sites": [["Sr", "8c", 0.25, 0.25, 0.25], ["Y", "4a", 0, 0, 0], ["As", "4b", 0.5, 0.5, 0.5], ["O", "24e", 0.2719, 0, 0]], "relaxed_in": "r²SCAN", "starting_structure": "a guess, made by putting other elements into a known structure and scaling its cell"}, "ground_state": {"method": "r²SCAN", "program": "dft", "energy_above_hull_meV_per_atom": 67, "magnetic_order": "none"}, "notes_on_the_results": {"notes": ["A vibration at Γ is imaginary, at 115i cm⁻¹, so the crystal would distort. That vibration's kinetic energy is 100% O.", "ε∞ is 3.80. What follows is for the undistorted crystal, and leaves out any vibration that stays imaginary with the long wave's own field. By the others, 1/ε∞ − 1/ε₀, as a mean over directions, is 0.225. The longitudinal polar modes that screen most lie between 20 and 95 meV. One mean stands for them only roughly. Of all this, only ε∞ counts as a value.", "Electrons, at X: the conductivity mass is 0.51, and α uses ⟨√m⟩² = 0.51. Summed over the polar modes, α is 2.53, and with a mean phonon of 60 meV the length √(ħ/2mω) is 11.1 Å. The polaron is bound by 156 meV, and its mass is 0.85. Another valley at Γ, 0.09 eV further from the gap, is left out. None of these numbers for the electrons counts as a value, since the crystal would distort.", "Holes, at Γ: the conductivity mass is 2.0, and α uses ⟨√m⟩² = 1.9, over 3 bands. Summed over the polar modes, α is 4.87, and with a mean phonon of 60 meV the length √(ħ/2mω) is 5.8 Å. The polaron is bound by 312 meV, and its mass is 8.1. The bands' mixing, which is left out, would make the polaron heavier. By direction and band, the masses run from about 0.96 to 12 or more, so one mass stands for them only roughly. So heavy a carrier, with so short a length, may really be a small polaron, which this model doesn't describe. None of these numbers for the holes counts as a value, since the crystal would distort."]}, "run_times": {"this_property": ["r²SCAN DFPT Γ-point phonons, permittivity and Born charges with their ground state (10 atoms, 4×4×4 k-mesh, further k-points of its own for the field's response): 59 s on 4 vCPUs (Intel Xeon).", "r²SCAN single point with band energies, 4 runs (10 atoms, 4×4×4 k-mesh): from 4 s (bands at 2 k-points) to 10 s (bands at 56 k-points) on 4 vCPUs (Intel Xeon), summing to 28 s.", "Together these used 5.8 vCPU-minutes."]}}